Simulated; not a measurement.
{"formula": "TiMo2AlC2", "space_group": "P6_3/mmc", "property": "Raman spectrum", "method": {"name": "harmonic modes at Γ, from force constants by perturbation theory in r²SCAN", "program": "The DFT code, with our own scripts for the modes and their symmetries", "known_error": "In our tests on 8 metals, half of 23 measured Raman lines were met within 2.1%, but three were 13 to 15% off."}, "notes": ["Only a few kinds of bond are examined in naming a mode's motion, so it may also stretch others.", "The lines' areas aren't calculated.", "The k-points can move a metal's low modes far: in our tests a denser mesh raised one by half in one metal, and made a large imaginary one real in another."], "caution": "Some of these results are doubtful; see the notes after them.", "structure": {"cell": {"a": 2.988, "c": 18.74}, "sites": [["Ti", "2a", 0, 0, 0], ["Mo", "4f", "1/3", "2/3", 0.1336], ["Al", "2b", 0, 0, 0.25], ["C", "4f", "1/3", "2/3", 0.5684]], "relaxed_in": "r²SCAN", "starting_structure": "a calculated one from the Open Quantum Materials Database"}, "values": {"lines_allowed_by_symmetry": 7, "strongest_line_cm-1": null, "strongest_line_percent_of_area": null, "strongest_line_efficiency_1e-9_per_cm_per_sr": null, "total_efficiency_1e-9_per_cm_per_sr": null, "lines": [{"frequency_cm-1": 99, "symmetry": "E2g", "kinetic_energy_and_motion": "Mo 80%, Al 18%"}, {"frequency_cm-1": 126, "symmetry": "E1g", "kinetic_energy_and_motion": "Mo 98%"}, {"frequency_cm-1": 181, "symmetry": "E2g", "kinetic_energy_and_motion": "Al 82%, Mo 18%"}, {"frequency_cm-1": 212, "symmetry": "A1g", "kinetic_energy_and_motion": "Mo 97%"}, {"frequency_cm-1": 587, "symmetry": "E2g", "kinetic_energy_and_motion": "C 97%; stretches Mo–C and Ti–C"}, {"frequency_cm-1": 589, "symmetry": "E1g", "kinetic_energy_and_motion": "C 98%; stretches Mo–C and Ti–C"}, {"frequency_cm-1": 724, "symmetry": "A1g", "kinetic_energy_and_motion": "C 97%; stretches Mo–C and Ti–C"}], "optical_modes_by_where_symmetry_allows_them": {"Raman": "2A1g + 2E1g + 3E2g", "infrared": "3A2u + 3E1u", "neither Raman nor infrared": "3B1g + 3B2u + 3E2u"}}, "ground_state": {"method": "r²SCAN", "program": "dft", "energy_above_hull_meV_per_atom": 5, "magnetic_order": "none"}, "notes_on_the_results": {"notes": ["In r²SCAN the crystal has no gap, so any laser would be in resonance.", "A separate calculation of its harmonic spectrum, by frozen waves, found no imaginary mode at its own wavevectors."]}, "run_times": {"this_property": ["r²SCAN DFPT Γ-point phonons with their ground state (12 atoms, 867 k-points): 7.3 min on 16 vCPUs (AMD EPYC)."]}}